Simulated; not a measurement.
{"formula": "RuP4", "space_group": "P-1", "property": "the gap in a hybrid made for molecules, with unscreened exchange at long range", "method": {"name": "a long-range corrected hybrid, starting from the crystal as relaxed in r²SCAN", "program": "dft", "settings": {"hybrid": "CAM-B3LYP"}, "run_in": "CAM-B3LYP", "as_run": ["The DFT code calculated the crystal as relaxed in r²SCAN, with no atom moved, in CAM-B3LYP, which has 19% exact exchange at short range and 65% at long range, with parameters fitted to molecules."], "in_general": "CAM-B3LYP (Yanai et al., 2004) and LC-ωPBE (Vydrov and Scuseria, 2006) lack a crystal's screening. Spin–orbit coupling and zero-point motion are left out. Allowing for those, in our tests CAM-B3LYP's gaps were 1 to 3 eV too wide in semiconductors and main-group oxides, and LC-ωPBE's 4 to 5, reaching 5 and 7 with partly filled d shells. CAM-B3LYP was within about 1 eV in alkali halides and alkaline-earth fluorides. The DFT code gives the levels and the moments. Our own scripts find the band edges, taking levels between the k-mesh's points from a like hybrid of shorter range."}, "notes": ["The DFT code calculated the crystal as relaxed in r²SCAN, with no atom moved, in CAM-B3LYP, which has 19% exact exchange at short range and 65% at long range, with parameters fitted to molecules."], "structure": {"cell": {"a": 4.732, "b": 7.17, "c": 7.548, "alpha": 111.1, "beta": 90.37, "gamma": 100.52}, "sites": [["Ru", "1a", 0, 0, 0], ["Ru", "2i", 0.0587, 0.6265, 0.3291], ["P", "2i", 0.1787, 0.1616, 0.7849], ["P", "2i", 0.2059, 0.7042, 0.8759], ["P", "2i", 0.273, 0.4272, 0.4508], ["P", "2i", 0.3409, 0.914, 0.5625], ["P", "2i", 0.3912, 0.1691, 0.2316], ["P", "2i", 0.4016, 0.6317, 0.0993]], "relaxed_in": "r²SCAN", "starting_structure": "a measured one from the Crystallography Open Database"}, "values": {"band_gap_by_CAM-B3LYP_in_eV": 4.69}, "notes_on_the_results": {"notes": ["Band gap (CAM-B3LYP): 4.69 eV, indirect, from a point near k = (−0.23, 0.37, 0.23) to a point near k = (−0.18, 0.06, 0.36). At their nearest, the two edges' k-points lie 0.28 Å⁻¹ apart. The least direct gap is 4.91 eV, at a point near k = (−0.22, 0.3, 0.22). r²SCAN's own gap is 1.31 eV, and its least direct gap is 1.50 eV. Here k is in the reciprocal axes of the conventional cell."]}, "run_times": {"this_calculation": ["CAM-B3LYP single point (15 atoms, 72 k-points): 3.8 min on 16 vCPUs (AMD EPYC).", "The DFT code, double-range-separated hybrid single point with band energies (15 atoms, 72 k-points, bands at 12 k-points): 5.2 min on 16 vCPUs (AMD EPYC).", "Together these used 2.4 vCPU-hours."]}}